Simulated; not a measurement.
{"formula": "Ag2Zn7Al2", "space_group": "C2/m", "property": "orbital make-up of the electronic states", "method": {"name": "r²SCAN, with Löwdin's projections of the states", "program": "our DFT code", "known_error": "In our tests on 61 crystals, our DFT code and VASP agreed within 0.05 eV on a centre and 1 point on a share nine times in ten, but another choice of orbitals often changes a share by 10 to 60% of itself, and typically moves a centre by 0.1 eV, or by 0.3 for an early metal's d and 0.7 for a metal's p."}, "notes": ["Our DFT code projects the states on free atoms' orbitals, made orthogonal by Löwdin's method, and our own script averages over energy, so counts and shares are approximate.", "A shell's centre is the mean energy of the middle 80% of its filled states, over all its element's atoms, and its marks are the means around their 10% and 90% points. Its count includes its share of the bonds, so a formally empty shell has one too.", "In our tests against measurement (in arXiv:1505.05245 and arXiv:2007.11150), r²SCAN put the d states of Zn and Cd 1.6 to 3.2 eV too high.", "Energies are from the Fermi level, and states are counted down to −12 eV, or −17 for Zn 3d and Al 3p. A shell may have gaps between its marks, so its centre is a mean and needn't be a level. Weight in a distant band can pull a mark far out, and the centre too.", "Densities of states are of both spins, and are converged to about 5%, except beside narrow peaks and in dips. Those at the Fermi level are averaged over about 0.1 eV, so beside a steep edge they take in its tail."], "caution": "Some of these results are doubtful; see the notes after them.", "structure": {"cell": {"a": 6.542, "b": 8.333, "c": 6.555, "beta": 104.27}, "sites": [["Ag", "4i", 0.3945, 0, 0.1899], ["Zn", "2a", 0, 0, 0], ["Zn", "4i", 0.2024, 0, 0.5385], ["Zn", "8j", 0.1758, 0.2751, 0.1598], ["Al", "4h", 0, 0.274, 0.5]], "relaxed_in": "r²SCAN", "starting_structure": "a calculated one from the Alexandria database"}, "values": {"filled_shells": {"Ag 4d": {"electrons_per_atom": 9.8, "centre_eV": -6.08, "lower_mark_eV": -7.6, "upper_mark_eV": -4.9}, "Zn 3d": {"electrons_per_atom": 10.0, "centre_eV": -8.09, "lower_mark_eV": -8.6, "upper_mark_eV": -7.4}, "Al 3p": {"electrons_per_atom": 3.2, "centre_eV": -4.23, "lower_mark_eV": -8.5, "upper_mark_eV": -1.1}}, "states_at_the_fermi_level_per_eV_per_atom": 0.23, "mean_states_per_eV_per_atom_in_ranges_from_the_fermi_level": {"−1.5 to 0 eV": 0.23, "−0.3 to 0 eV": 0.22, "0 to 0.3 eV": 0.23, "0 to 1.5 eV": 0.3}, "shares_at_the_fermi_level_percent": {"Al 3p": 19, "Ag 4d": 4, "Zn 3d": 2, "the rest": 75}, "states_at_the_fermi_level_per_eV_per_atom_of_its_element": {"Ag 4d": 0.05, "Zn 3d": 0.007, "Al 3p": 0.24}}, "ground_state": {"method": "r²SCAN", "program": "our DFT code", "energy_above_hull_meV_per_atom": 68, "magnetic_order": "none"}, "notes_on_the_results": {"notes": ["Within 1.5 eV of the Fermi level the density of states, per eV and atom and averaged over about 0.1 eV, is highest (0.35) at +1.40 eV. Within 1.5 eV of the Fermi level it is lowest (0.19) at −0.30 eV.", "The rest of the states lies in shells that aren't named, such as most elements' outer s, or in no orbital, as between the atoms. At the Fermi level it is so large that the named shells are a poor description. Most metals' empty p shells aren't projected on, so their neighbours' counts and shares take in part of that weight."]}, "run_times": {"this_property": ["Our DFT code, r²SCAN single point with density of states (11 atoms, 294 k-points, 1,859-point k-mesh for the density of states): 34 s on 16 vCPUs (AMD EPYC)."]}}